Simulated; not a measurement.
{"material": "amorphous SiO₂/largely crystalline HfO₂ with an oxide layer of 75% Li and 25% Pr", "family": "dipole layers between amorphous silica and largely crystalline hafnia", "design": {"dopant": "Pr", "codopant": "Li", "share": 75}, "added_cations_1e14_per_cm2": {"Li": 5.44, "Pr": 1.81}, "method": "Learned potentials made this structure. NEP89 quenched the two films, and PET-MAD relaxed them, and then, with every mass set to 25 u, melted the middle of the stack at 5000 K, held it at 3200 K for 4.5 ps, cooled it to 1400 K in 9 ps and then to 100 K, and relaxed it. r²SCAN in our DFT code at 500 eV (PAW, Γ point, dipole correction) then relaxed it for up to 12 steps, towards 0.12 eV/Å. Atoms tagged 0 stayed where the potentials put them, and those tagged 2 moved as one body. The undoped stacks' and crystalline oxides' values were calculated beforehand in our DFT code, with the same PAW files. A threshold shift is the vacuum step of a blank, which is the same stack with a layer of HfO₂, less this stack's. The learned potential is poor for open 4f shells, so it melted La in place of Pr, and only the DFT relaxation tells the two apart. There Pr is trivalent, with its 4f electrons held in the core, so their levels are left out of the gap.", "check_against_measurements": "This method missed its check: for six elements, differences between mean shifts were 0.32 V off, where 0.25 was allowed and predicting no change gives 0.44. That supports a large change's direction, and not its size. The other quantities are unchecked. No measured shift was compared for Li. No measured shift was compared for Pr.", "limits": "There is no silicon channel, gate metal or fixed charge, and the layer was put at the interface by hand. The potentials have no explicit long-range electrostatics. PET-MAD's energies favour large dipoles more than r²SCAN's do, so it probably exaggerates differences between layers. The slab's free faces can set its gap. The melt's height is fixed by an assumed volume for each oxide, which the added thickness mostly repeats.", "note": "This is one small glass. Its step scatters from glass to glass by 0.6 to 1.2 V, depending on the layer, so only the mean of many is a prediction. A state's shares are as our DFT code divides it among the atoms, and another division would give other shares.", "caution": "Some of these results are doubtful; see the notes after them.", "zero_of_the_shifts": "The blank only adds HfO₂ to HfO₂, which should shift nothing, yet its vacuum step lies 0.26 ± 0.05 V from that of the stack with no layer, for an unknown cause. So the zero of these shifts is unsure by about that much, and those from the blank were mostly more negative than the measured ones.", "threshold_shift_of_all_cells_V": {"mean": -0.906, "standard_error": 0.068, "cells": 128, "mean_from_the_stack_with_no_layer": -0.641}, "r2SCAN": {"vacuum_step_hafnia_less_silica_eV": -0.513, "slab_gap_eV": 4.394, "highest_filled_state_shares": {"O": 0.93, "Si": 0.0, "Hf": 0.04, "Li": 0.02, "Pr": 0.01}, "lowest_empty_state_shares": {"O": 0.56, "Si": 0.07, "Hf": 0.16, "Li": 0.15, "Pr": 0.07}, "threshold_shift_V": -0.716, "largest_force_left_eV_per_angstrom": 0.065, "dopants": {"Li": {"effective_coordination_number": 2.61, "oxygen_bond_angstrom": 1.956, "share_of_its_oxygens_on_Si": 0.71, "share_of_its_oxygens_on_Hf": 0.36}, "Pr": {"effective_coordination_number": 6.25, "oxygen_bond_angstrom": 2.412, "share_of_its_oxygens_on_Si": 0.18, "share_of_its_oxygens_on_Hf": 0.91}}, "Si_O_Si_bridges": 42, "oxygens_on_one_Si": 12, "O_O_bonds": 0}, "structure_from_the_learned_potentials": {"cell_angstrom": [10.5, 10.5, 28.0], "elements": "O Si O O Si Si O O O O O Si O Si O Si O O Si O O O O Si Si O Si O Si O Si O O O Si Si O O Si O O O Si O Si O Si Si Si O O O Si Si O O O Si O O O O O O O Si O O O O O O O O O Hf Hf O O O O O O O O Hf O O O O O O O Hf O O O O O O Hf Hf O O O O Hf O Hf Hf O O O Hf Hf O O O O Hf O O O Hf O Hf O O O Hf Hf Hf O Hf O Hf O Hf Hf Hf Hf O O Hf O O Li Pr Pr O Li O Li O Li Li O Li", "tags": "10000011001001100010110110111100101010111001000100110000111000100000101021221112222212211222121221111221111112211112122111212222222222111122111111111111111111", "positions_angstrom": [[8.48, 9.389, 9.641], [5.124, 1.172, 6.221], [5.323, 3.706, 8.559], [8.865, 1.651, 5.924], [7.66, 2.62, 6.443], [10.136, 1.412, 6.894], [4.523, 9.815, 14.387], [3.989, 0.298, 10.452], [8.237, 4.099, 6.191], [4.528, 6.225, 8.565], [0.28, 8.434, 12.218], [8.641, 9.618, 8.051], [7.549, 8.554, 5.2], [4.733, 1.481, 11.274], [3.624, 2.601, 11.564], [0.167, 6.698, 8.585], [8.772, 8.165, 7.349], [3.753, 8.69, 9.026], [2.961, 10.029, 9.432], [9.89, 0.076, 7.773], [9.885, 3.977, 10.406], [6.413, 1.296, 15.171], [0.75, 8.021, 7.789], [9.869, 7.254, 11.572], [1.778, 9.129, 12.03], [2.434, 0.303, 8.085], [7.348, 8.599, 10.62], [8.284, 7.588, 11.497], [2.391, 3.388, 10.837], [3.191, 4.433, 9.902], [5.025, 7.752, 8.61], [9.002, 6.321, 5.381], [6.038, 1.891, 10.33], [10.246, 2.674, 7.923], [7.077, 5.099, 18.124], [6.013, 2.256, 8.756], [9.497, 1.379, 10.244], [3.163, 4.462, 7.162], [10.309, 2.59, 9.614], [1.435, 3.991, 12.012], [6.651, 9.677, 11.512], [3.552, 1.296, 5.841], [1.809, 5.321, 6.86], [3.832, 1.716, 14.593], [9.44, 5.14, 6.409], [1.423, 5.681, 8.413], [2.34, 0.419, 6.475], [10.284, 4.274, 11.988], [8.935, 7.883, 5.741], [7.305, 10.165, 7.327], [1.704, 9.618, 10.399], [8.21, 5.082, 19.299], [4.047, 4.688, 8.554], [1.264, 8.144, 6.24], [5.156, 1.198, 7.859], [0.493, 4.634, 6.139], [6.27, 7.837, 9.659], [5.191, 0.801, 14.266], [9.514, 3.45, 13.117], [9.471, 5.82, 7.887], [0.996, 1.225, 6.069], [10.416, 8.448, 5.336], [10.072, 5.858, 12.319], [2.024, 6.709, 5.993], [6.22, 2.295, 5.731], [6.49, 9.203, 6.278], [7.465, 2.416, 8.047], [5.609, 8.139, 7.134], [10.378, 7.15, 10.053], [2.268, 9.375, 5.953], [1.445, 2.431, 9.924], [5.518, 10.246, 5.544], [4.378, 5.066, 22.75], [10.384, 3.12, 17.081], [6.862, 10.315, 20.983], [8.337, 3.316, 22.37], [9.372, 6.831, 18.713], [5.468, 8.506, 19.162], [5.136, 3.037, 16.978], [1.612, 3.312, 20.984], [4.38, 8.564, 22.747], [6.86, 3.317, 20.987], [9.585, 3.324, 20.782], [4.38, 1.565, 22.748], [0.161, 5.084, 19.044], [5.748, 5.066, 21.277], [4.338, 10.318, 20.79], [5.403, 10.294, 17.285], [7.555, 6.523, 17.433], [1.613, 6.812, 20.986], [1.938, 1.56, 22.798], [9.632, 1.568, 22.736], [8.138, 1.538, 18.656], [0.499, 5.063, 21.269], [2.906, 8.63, 18.843], [7.192, 8.567, 22.798], [1.937, 5.06, 22.799], [0.135, 1.563, 19.146], [1.814, 8.729, 15.231], [5.438, 1.609, 19.092], [2.395, 0.082, 14.774], [0.502, 8.562, 21.267], [4.334, 6.818, 20.792], [3.086, 5.08, 18.674], [0.206, 8.557, 19.15], [2.828, 1.57, 18.951], [6.581, 1.509, 17.292], [5.137, 7.371, 16.819], [6.635, 8.574, 17.535], [0.503, 1.562, 21.266], [7.193, 1.565, 22.797], [2.64, 7.013, 16.986], [1.747, 0.009, 12.885], [9.237, 10.282, 18.699], [3.949, 3.254, 18.623], [1.938, 8.564, 22.798], [5.826, 4.224, 14.288], [6.862, 6.815, 20.988], [1.615, 10.313, 20.981], [1.292, 1.594, 17.397], [3.074, 8.27, 12.408], [3.056, 5.138, 15.044], [9.631, 5.068, 22.743], [9.272, 3.304, 18.712], [9.633, 8.564, 22.738], [8.338, 6.814, 22.371], [4.333, 3.321, 20.792], [9.585, 6.817, 20.782], [7.191, 5.065, 22.8], [3.083, 3.312, 22.376], [8.339, 10.314, 22.368], [5.75, 1.565, 21.276], [9.588, 10.316, 20.782], [3.085, 10.312, 22.374], [10.455, 7.11, 17.044], [4.316, 3.618, 15.216], [2.638, 10.458, 16.988], [4.029, 6.891, 18.526], [3.084, 6.812, 22.376], [5.751, 8.566, 21.276], [3.969, 10.385, 18.695], [8.161, 8.543, 18.913], [5.617, 5.144, 18.873], [1.4, 8.603, 17.359], [0.059, 10.272, 17.2], [2.62, 3.09, 16.955], [0.23, 2.354, 13.953], [1.339, 5.061, 16.865], [3.69, 7.329, 14.817], [0.969, 1.33, 15.295], [7.798, 0.825, 10.978], [7.897, 10.17, 16.945], [7.609, 3.802, 13.882], [7.544, 3.698, 17.405], [10.376, 10.282, 10.11], [9.396, 10.444, 15.792], [5.42, 1.08, 12.664], [4.849, 9.317, 12.181]]}, "structure_after_r2SCAN": {"cell_angstrom": [10.5, 10.5, 28.0], "elements": "O Si O O Si Si O O O O O Si O Si O Si O O Si O O O O Si Si O Si O Si O Si O O O Si Si O O Si O O O Si O Si O Si Si Si O O O Si Si O O O Si O O O O O O O Si O O O O O O O O O Hf Hf O O O O O O O O Hf O O O O O O O Hf O O O O O O Hf Hf O O O O Hf O Hf Hf O O O Hf Hf O O O O Hf O O O Hf O Hf O O O Hf Hf Hf O Hf O Hf O Hf Hf Hf Hf O O Hf O O Li Pr Pr O Li O Li O Li Li O Li", "tags": "10000011001001100010110110111100101010111001000100110000111000100000101021221112222212211222121221111221111112211112122111212222222222111122111111111111111111", "positions_angstrom": [[8.474, 9.407, 9.639], [5.124, 1.172, 6.221], [5.323, 3.706, 8.559], [8.865, 1.651, 5.924], [7.66, 2.62, 6.443], [10.136, 1.412, 6.894], [4.45, 9.986, 14.364], [3.98, 0.316, 10.427], [8.237, 4.099, 6.191], [4.528, 6.225, 8.565], [0.248, 8.512, 12.183], [8.641, 9.618, 8.051], [7.549, 8.554, 5.2], [4.708, 1.509, 11.242], [3.594, 2.621, 11.523], [0.167, 6.698, 8.585], [8.772, 8.165, 7.349], [3.753, 8.69, 9.026], [2.956, 10.027, 9.425], [9.89, 0.076, 7.773], [9.888, 4.047, 10.319], [6.352, 1.52, 15.08], [0.75, 8.021, 7.789], [9.858, 7.312, 11.556], [1.739, 9.227, 12.008], [2.434, 0.303, 8.085], [7.335, 8.63, 10.618], [8.268, 7.618, 11.499], [2.358, 3.406, 10.817], [3.166, 4.451, 9.886], [5.025, 7.752, 8.61], [9.002, 6.321, 5.381], [6.033, 1.899, 10.322], [10.246, 2.674, 7.923], [6.972, 5.39, 17.995], [6.013, 2.256, 8.756], [9.466, 1.427, 10.245], [3.163, 4.462, 7.162], [10.295, 2.616, 9.6], [1.381, 3.998, 11.986], [6.648, 9.721, 11.504], [3.552, 1.296, 5.841], [1.809, 5.321, 6.86], [3.767, 1.902, 14.487], [9.44, 5.14, 6.409], [1.423, 5.681, 8.413], [2.34, 0.419, 6.475], [10.236, 4.334, 11.91], [8.935, 7.883, 5.741], [7.305, 10.165, 7.327], [1.68, 9.637, 10.361], [8.092, 5.369, 19.178], [4.047, 4.688, 8.554], [1.264, 8.144, 6.24], [5.156, 1.198, 7.859], [0.493, 4.634, 6.139], [6.267, 7.857, 9.657], [5.118, 0.967, 14.234], [9.377, 3.518, 12.971], [9.471, 5.82, 7.887], [0.996, 1.225, 6.069], [10.416, 8.448, 5.336], [10.104, 5.915, 12.286], [2.024, 6.709, 5.993], [6.22, 2.295, 5.731], [6.49, 9.203, 6.278], [7.465, 2.416, 8.047], [5.609, 8.139, 7.134], [10.348, 7.183, 10.033], [2.268, 9.375, 5.953], [1.423, 2.445, 9.905], [5.518, 10.246, 5.544], [4.247, 5.36, 22.614], [10.292, 3.409, 16.939], [6.731, 10.609, 20.846], [8.206, 3.609, 22.233], [9.25, 7.114, 18.577], [5.348, 8.784, 19.024], [5.045, 3.312, 16.844], [1.481, 3.606, 20.848], [4.249, 8.858, 22.611], [6.728, 3.61, 20.851], [9.454, 3.618, 20.646], [4.249, 1.859, 22.611], [0.046, 5.365, 18.916], [5.616, 5.36, 21.141], [4.206, 10.611, 20.654], [5.305, 10.587, 17.181], [7.453, 6.808, 17.299], [1.481, 7.106, 20.85], [1.807, 1.854, 22.661], [9.501, 1.861, 22.6], [8.027, 1.829, 18.542], [0.368, 5.356, 21.133], [2.784, 8.917, 18.729], [7.061, 8.86, 22.662], [1.806, 5.354, 22.663], [0.017, 1.857, 19.005], [1.683, 8.972, 15.124], [5.314, 1.908, 18.965], [2.305, 0.309, 14.69], [0.371, 8.855, 21.13], [4.203, 7.111, 20.655], [2.982, 5.354, 18.541], [0.077, 8.843, 19.014], [2.703, 1.844, 18.83], [6.481, 1.802, 17.193], [5.042, 7.65, 16.684], [6.527, 8.864, 17.406], [0.371, 1.855, 21.13], [7.062, 1.858, 22.661], [2.542, 7.298, 16.888], [1.693, 0.145, 12.779], [9.123, 10.564, 18.56], [3.838, 3.517, 18.49], [1.807, 8.857, 22.661], [5.692, 4.394, 14.128], [6.73, 7.109, 20.851], [1.484, 10.607, 20.844], [1.184, 1.875, 17.27], [3.037, 8.383, 12.408], [2.942, 5.364, 14.938], [9.5, 5.361, 22.607], [9.168, 3.596, 18.572], [9.501, 8.858, 22.602], [8.207, 7.107, 22.234], [4.201, 3.614, 20.656], [9.454, 7.11, 20.645], [7.059, 5.359, 22.664], [2.952, 3.605, 22.24], [8.208, 10.608, 22.231], [5.618, 1.858, 21.139], [9.457, 10.61, 20.645], [2.954, 10.605, 22.237], [10.359, 7.366, 16.926], [4.192, 3.836, 15.084], [2.541, 10.725, 16.859], [3.928, 7.181, 18.406], [2.953, 7.105, 22.24], [5.619, 8.86, 21.139], [3.847, 10.662, 18.568], [8.038, 8.826, 18.786], [5.512, 5.439, 18.733], [1.28, 8.871, 17.246], [-0.042, 10.552, 17.072], [2.532, 3.341, 16.815], [0.138, 2.546, 13.86], [1.278, 5.338, 16.82], [3.561, 7.57, 14.763], [0.878, 1.558, 15.165], [7.776, 0.876, 11.011], [7.805, 10.454, 16.825], [7.459, 3.92, 13.732], [7.449, 3.991, 17.275], [10.351, 10.325, 10.126], [9.295, 10.734, 15.655], [5.398, 1.13, 12.625], [4.841, 9.425, 12.232]]}, "notes_on_the_results": {"known_limit": "Where our DFT code holds a lanthanide's 4f shell in the core, it uses pslibrary's PAW files with an added f projector. That projector was set by agreement with VASP, so a repeat in VASP isn't wholly independent. "}, "run_times": ["melt and quench of 2 cells with the learned potential PET-MAD, 64 runs (158 atoms): 2,025 to 6,160 s each on 4 vCPUs (AMD EPYC, Intel Xeon).", "r²SCAN relaxation in our DFT code, 128 runs (158 atoms): 114 to 981 s each on 16 vCPUs (AMD EPYC, Intel Xeon).", "HSE06 single point in our DFT code, 4 runs (158 atoms): 711 to 928 s each on 16 vCPUs (Intel Xeon)."]}